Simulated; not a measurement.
{"formula": "LiTl2Pu3O12", "space_group": "C2/m", "property": "relaxed structure and formation energy", "method": {"name": "r²SCAN+U (U = 1 eV on Pu)", "program": "dft", "known_error": "On 18 oxides and halides of Np and Pu in our tests, each left out of the fit of its elements' energies, it missed measured formation enthalpies by 0.04 eV per atom on average, but, partly against estimated enthalpies, it put some halides 0.05 to 0.27 too low."}, "notes": ["The values with spin–orbit coupling rest on a further run, with no atom moved and the spins started along c. All the others leave it out.", "The hull is built from a list of measured and predicted phases of these elements, in the same method. Most of those were relaxed by a learned potential and then loosely by DFT, which in a few left the potential's cell as it was.", "The energies of the metals with a U, and of O₂, F₂ and Cl₂, each have a shift that is fitted to measured formation enthalpies.", "The density takes Pu's mass number as 244.", "A label such as Pu1 counts that element's sites, in the structure's order.", "The formation energy is relative to bcc Li, hcp Tl, Pu's fitted energy and O₂'s fitted energy.", "Our list of phases has no other structure of this formula, so none was compared.", "The moments on plutonium are the spins alone, without the orbital moment, which opposes the spin and is usually as large or larger. The real moments on plutonium, and their order, may be quite different, or they may vanish.", "Plutonium has no stable isotope, so this crystal is radioactive.", "The formation energy isn't corrected for spin–orbit coupling.", "In our tests on NpO₂ and PuO₂, the gap in r²SCAN+U was 0.9 to 1.4 eV too narrow (against the measured gaps in McCleskey et al., J. Appl. Phys. 113, 013515, 2013).", "With spin–orbit coupling a gap in r²SCAN+U is usually too narrow, so it needn't be nearer the real one than the gap without.", "r²SCAN+U can choose the wrong magnetic order, or give one to a crystal that really has none."], "caution": "Some of these results are doubtful; see the notes after them.", "structure": {"cell": {"a": 12.277, "b": 7.841, "c": 7.258, "beta": 119.49}, "sites": [["Li", "2a", 0, 0, 0], ["Tl", "4i", 0.3362, 0, 0.5027], ["Pu", "2c", 0, 0, 0.5], ["Pu", "4e", 0.25, 0.25, 0], ["O", "4i", 0.059, 0, 0.3174], ["O", "4i", 0.32, 0, 0.0811], ["O", "8j", 0.1312, 0.1927, 0.0621], ["O", "8j", 0.1306, 0.1929, 0.6738]], "relaxed_in": "r²SCAN+U (U = 1 eV on Pu)", "before_relaxation": {"source": "a calculated one from the Alexandria database", "space_group": "R-3m", "cell": {"a": 7.875, "c": 17.485}, "sites": [["Li", "3a", 0, 0, 0], ["Tl", "6c", 0, 0, 0.3851], ["Pu", "9d", 0.5, 0, 0.5], ["O", "18h", 0.1298, 0.8702, 0.9339], ["O", "18h", 0.1311, 0.8689, 0.1915]]}}, "values": {"formation_energy_eV_per_atom": -2.037, "energy_above_hull_meV_per_atom": 204, "band_gap_eV": 1.16, "gap_is_direct": false, "least_direct_gap_eV": 1.22, "density_g_per_cm3": 7.32, "volume_Å3_per_atom": 16.89, "magnetic_order": "ferrimagnetic", "kind_of_order_is_decided_in_this_method": false, "net_moment_μB_per_formula_unit": 1.0, "band_gap_with_spin_orbit_eV": 0.82, "dimensions_of_bonding": 3, "is_polar": false, "nearest_neighbours_Å": {"Pu–O": 1.78, "Li–O": 2.05, "Tl–O": 2.85}, "neighbours": {"Li": "6 O (2 at 2.05 and 4 at 2.09 Å) [LiO₆ octahedron]", "Tl": "6 O at 2.85 to 3.30 Å [2 more O at 3.64 Å]", "Pu1 and Pu2": "6 O (2 at 1.78 to 1.80 and 4 at 2.10 to 2.13 Å, the nearest two 180° apart) [PuO₆ octahedron, uneven bonds, angles 86 to 94°]", "O1 and O3": "1 Pu at 1.78 to 1.80 Å, 1 Li at 2.05 to 2.09 Å and 1 Tl at 2.98 to 3.30 Å", "O2 and O4": "2 Pu at 2.10 to 2.13 Å (136 to 137° apart) and 1 Tl at 2.85 to 2.97 Å"}, "shortest_distances_of_other_pairs_Å": {"Li–Pu": 3.63, "Tl–Pu": 3.8, "Pu–Pu": 3.92, "Li–Tl": 3.94}, "lowest_mixture_of_other_formulas": [{"formula": "PuO2", "space_group": "Fm-3m", "share_of_atoms": 0.467, "formation_energy_eV_per_atom": -3.613, "structure_is_from": "the Materials Project"}, {"formula": "Tl2O3", "space_group": "Ia-3", "share_of_atoms": 0.278, "formation_energy_eV_per_atom": -0.872, "structure_is_from": "the Materials Project"}, {"formula": "Li5PuO6", "space_group": "C2/m", "share_of_atoms": 0.133, "formation_energy_eV_per_atom": -2.348, "structure_is_from": "Alexandria"}, {"formula": "O2", "share_of_atoms": 0.122}], "energy_above_that_mixture_meV_per_atom": 204}, "notes_on_the_results": {"notes": ["DFT reaches this structure both by itself and after a learned potential has taken the relaxation's first steps. No distortion of lower symmetry was looked for, except any that an order of spins or orbitals brings, so the crystal may be unstable against one.", "The crystal's relaxation began in space group R-3m with 18 atoms in the primitive cell, and didn't keep that symmetry.", "Through its 6 O, Li shares faces with 2 Tl, and corners with 6 Pu. Through its 6 O, Tl shares faces with 1 Li and 2 Pu, and corners with 3 Pu. Through its 6 O, Pu1 shares corners with 2 Li, 6 Tl and 4 Pu (Pu–O–Pu 136°). Through its 6 O, Pu2 shares faces with 2 Tl, and corners with 2 Li and 4 Pu (Pu–O–Pu 136 to 137°).", "The magnetic order is undecided, since the lowest states are too close to rank with confidence.", "Occupations of the f shells' natural orbitals, out of 1 for each spin, with U = 1 eV on Pu: Pu2, majority 0.99, 0.66, 0.41, 0.39, 0.28, 0.26, 0.17 and minority 0.60, 0.29, 0.28, 0.22, 0.21, 0.16, 0.00; Pu1, majority 0.99, 0.65, 0.41, 0.40, 0.27, 0.26, 0.17 and minority 0.58, 0.29, 0.28, 0.22, 0.21, 0.16, 0.00. These 5f orbitals are found without spin–orbit coupling, which would mix them, so the real states are combinations of them.", "The electrons with a U may settle in several states, and this is the lowest that a search found in this cell.", "The band gap runs from the top of the valence bands at Γ in the minority spin to the bottom of the conduction bands at Γ in the other. The least direct gap within one spin lies at Γ."]}, "run_times": {"relaxation_and_ground_state": ["The learned potential PET-OMat, first guess at the structure, which DFT may not use (18 atoms): 13 s on 4 vCPUs (AMD EPYC).", "r²SCAN+U single point, 18 runs: from 21 s (18 atoms, 3×3×3 k-mesh, light settings) to 1.8 min (18 atoms, 36 k-points, spin-polarised) on 4 vCPUs (Intel Xeon), summing to 20 min.", "r²SCAN+U single point, 14 runs: from 15 s (36 atoms, 12 k-points, spin-polarised, light settings) to 90 s (18 atoms, 3×3×3 k-mesh, spin-polarised) on 16 vCPUs (Intel Xeon), summing to 8.2 min.", "r²SCAN+U search for the lowest filling of the orbitals, 4 runs (18 atoms, spin-polarised, light settings): from 31 s to 88 s (both of those: 2×2×2 k-mesh) on 4 vCPUs (Intel Xeon), summing to 3.7 min.", "r²SCAN+U relaxation, 12 runs (spin-polarised): from 40 s (18 atoms, 3×3×3 k-mesh, 5 steps) to 26 min (36 atoms, 98 k-points, 15 steps) on 16 vCPUs (Intel Xeon), summing to 75 min.", "r²SCAN+U single point with band energies, 3 runs (18 atoms, spin-polarised): from 28 s (3×3×3 k-mesh, bands at 13 k-points) to 2.4 min (144 k-points, bands at 29 k-points) on 16 vCPUs (Intel Xeon), summing to 4.8 min.", "r²SCAN+U+SOC single point with band energies, 2 runs (18 atoms, 3×3×3 k-mesh): 2.5 min (bands at 13 k-points) and 11 min (with a search for the band edges over many further k-points) on 16 vCPUs (Intel Xeon).", "Together these used 29 vCPU-hours."]}}